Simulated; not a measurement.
{"formula": "Li2FeSnO4", "space_group": "C2/c", "property": "relaxed structure and formation energy", "method": {"name": "r²SCAN+U (U = 2.5 eV on Fe)", "program": "dft", "known_error": "On oxides and halides with a U in our tests, it missed measured formation enthalpies by 0.03 eV per atom and volumes by 1% on average. Its competing phases and elements may have used any of our builds. Put on one zero, their energies agreed within 0.13 meV per atom in nine of ten, but about one magnetic run in fifty ended in another state."}, "notes": ["A learned potential took the relaxation's first steps, and DFT finished it. No distortion of lower symmetry was looked for, except any that an order of spins or orbitals brings, so the crystal may be unstable against one.", "The values with spin–orbit coupling rest on a further run, with no atom moved and the spins started along c. All the others leave it out.", "The hull is built from a list of measured and predicted phases of these elements, in the same method. Most of those were relaxed by a learned potential and then loosely by DFT, which in a few left the potential's cell as it was.", "The energies of the metals with a U, and of O₂, F₂ and Cl₂, each have a shift that is fitted to measured formation enthalpies.", "A label such as Li1 counts that element's sites, in the structure's order.", "The formation energy is relative to bcc Li, Fe's fitted energy, grey Sn and O₂'s fitted energy.", "Our list of phases has no other structure of this formula, so none was compared.", "The relaxed crystal is itself among the listed phases, one from the Materials Project.", "Its gap is called direct or indirect in the zone of the magnetic cell, which is twice as large as the crystal's primitive cell and folds its bands.", "In our tests on oxides, the gap in r²SCAN with a U missed measured ones by 0.5 eV on average, and was about as often too wide as too narrow.", "r²SCAN+U can choose the wrong magnetic order, or give one to a crystal that really has none."], "caution": "Some of these results are doubtful; see the notes after them.", "values": {"formation_energy_eV_per_atom": -1.928, "energy_above_hull_meV_per_atom": 35, "band_gap_eV": 1.7, "gap_is_direct": true, "least_direct_gap_eV": 1.7, "density_g_per_cm3": 5.13, "volume_Å3_per_atom": 10.21, "magnetic_order": "antiferromagnetic", "kind_of_order_is_decided_in_this_method": true, "net_moment_μB_per_formula_unit": 0.0, "formation_energy_with_spin_orbit_eV_per_atom": -1.925, "band_gap_with_spin_orbit_eV": 1.7, "dimensions_of_bonding": 3, "is_polar": false, "nearest_neighbours_Å": {"Sn–O": 2.04, "Fe–O": 2.06, "Li–O": 2.11}, "neighbours": {"Li1": "6 O (2 at 2.16, 2 at 2.18 and 2 at 2.22 Å) [LiO₆ octahedron, angles 83 to 97°]", "Li2": "6 O (2 at 2.11, 2 at 2.31 and 2 at 2.35 Å) [LiO₆ octahedron, uneven bonds]", "Fe": "6 O (2 at 2.06, 2 at 2.20 and 2 at 2.22 Å) [FeO₆ octahedron, angles 83 to 97°]", "Sn": "6 O (2 at 2.04, 2 at 2.10 and 2 at 2.11 Å) [SnO₆ octahedron, angles 86 to 94°]", "O1": "2 Sn at 2.10 and 2.11 Å, 3 Li (1 at 2.11, 1 at 2.18 and 1 at 2.31 Å) and 1 Fe at 2.22 Å", "O2": "1 Sn at 2.04 Å, 2 Fe at 2.06 and 2.20 Å and 3 Li (1 at 2.16, 1 at 2.22 and 1 at 2.35 Å)"}, "shortest_distances_of_other_pairs_Å": {"Li–Li": 3.03, "Li–Sn": 3.03, "Fe–Fe": 3.03, "Li–Fe": 3.04, "Fe–Sn": 3.04, "Sn–Sn": 3.07}, "lowest_mixture_of_other_formulas": [{"formula": "Li2SnO3", "space_group": "C2/c", "share_of_atoms": 0.5, "formation_energy_eV_per_atom": -2.135}, {"formula": "LiFeO2", "space_group": "I4_1/amd", "share_of_atoms": 0.333, "formation_energy_eV_per_atom": -1.949, "structure_is_from": "the Materials Project"}, {"formula": "SnO2", "space_group": "P4_2/mnm", "share_of_atoms": 0.125, "formation_energy_eV_per_atom": -1.968, "structure_is_from": "the Materials Project"}, {"formula": "Fe", "share_of_atoms": 0.042}], "energy_above_that_mixture_meV_per_atom": 35}, "structure": {"cell": {"a": 8.416, "b": 8.789, "c": 6.056, "beta": 133.19}, "sites": [["Li", "4a", 0, 0, 0], ["Li", "4c", 0.25, 0.25, 0], ["Fe", "4b", 0, 0.5, 0], ["Sn", "4d", 0.25, 0.25, 0.5], ["O", "8f", 0.0116, 0.2478, 0.0239], ["O", "8f", 0.2428, 0.4825, 0.498]], "relaxed_in": "r²SCAN+U (U = 2.5 eV on Fe)", "before_relaxation": {"source": "a calculated one from the Materials Project", "space_group": "C2/c", "cell": {"a": 8.582, "b": 8.849, "c": 6.157, "beta": 133.51}, "sites": [["Li", "4a", 0, 0, 0], ["Li", "4c", 0.25, 0.25, 0], ["Fe", "4b", 0, 0.5, 0], ["Sn", "4d", 0.25, 0.25, 0.5], ["O", "8f", 0.0099, 0.2476, 0.0216], ["O", "8f", 0.242, 0.4839, 0.497]]}}, "notes_on_the_results": {"notes": ["Through its 6 O, Li1 shares edges with 6 Li, 2 Fe and 4 Sn, and corners with 6 Fe. Through its 6 O, Li2 shares edges with 6 Li, 4 Fe and 2 Sn, and corners with 6 Sn. Through its 6 O, Fe shares edges with 6 Li, 2 Fe and 4 Sn, and corners with 6 Li. Through its 6 O, Sn shares edges with 6 Li, 4 Fe and 2 Sn, and corners with 6 Li.", "The lowest calculated mixture of competing phases rests on the fitted energy of Fe, with which that metal's compounds are usually off by 0.1 eV for each of its atoms, and seldom by over 0.3. Alloys and other metal-rich compounds of Fe are left out in r²SCAN+U, and one of them might lower the mixture.", "Occupations of the d shells' natural orbitals, out of 1 for each spin, with U = 2.5 eV on Fe: Fe, majority 1.00 × 4, 0.99 and minority 0.98, 0.15, 0.08, 0.04, 0.03.", "The electrons with a U may settle in several states, and this is the lowest that a search found in this cell."]}, "run_times": {"relaxation_and_ground_state": ["The learned potential PET-OMat, first guess at the structure, which DFT may not use (16 atoms): 7 s on 4 vCPUs (Intel Xeon).", "r²SCAN+U single point, 9 runs: from 10 s (16 atoms, 60 k-points, spin-polarised) to 51 s (16 atoms, 6×6×6 k-mesh, spin-polarised) on 4 vCPUs, summing to 3.5 min.", "r²SCAN+U single point, 8 runs (spin-polarised): from 5 s (32 atoms, 32 k-points, light settings) to 22 s (32 atoms, 108 k-points) on 16 vCPUs, summing to 2.0 min.", "r²SCAN+U search for the lowest filling of the orbitals, 2 runs (spin-polarised, light settings): 52 s (16 atoms, 16 k-points) and 1.8 min (32 atoms, 8 k-points) on 4 vCPUs.", "r²SCAN+U relaxation (16 atoms, 60 k-points, spin-polarised, 7 steps): 52 s on 4 vCPUs (Intel Xeon Platinum 8488C).", "r²SCAN+U relaxation (32 atoms, 108 k-points, spin-polarised, 6 steps): 6 s on one H100 GPU.", "r²SCAN+U single point with band energies (32 atoms, 108 k-points, bands at 88 k-points, spin-polarised): 41 s on 16 vCPUs (AMD EPYC).", "r²SCAN+U single point with band energies, 2 runs (32 atoms, spin-polarised): 24 s (24 k-points, bands at 12 k-points) and 81 s (108 k-points, bands at 5 k-points) on 4 vCPUs (Intel Xeon 6975P-C).", "r²SCAN+U+SOC single point with band energies (32 atoms, 24 k-points, bands at 12 k-points): 33 s on 16 vCPUs (AMD EPYC).", "Together these used 88 vCPU-minutes and 6 s of an H100."]}}